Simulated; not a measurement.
{"formula": "Ti2Ni9Al", "space_group": "P4/mmm", "property": "magnetic moments under pressure", "method": {"name": "r²SCAN, from cells of slightly less and more volume with the shape and atoms relaxed, at 0 K", "program": "dft", "known_error": "In our tests of r²SCAN on three strongly magnetic metals, the net moment's fall with pressure was within 12% of the measured one in two of them, but three times too small in YFe₂, and in 29 crystals whose d ln m/d ln V was 1 or more, another meta-GGA found no magnetic order in half, and typically differed by a factor of two in the rest."}, "caution": "The crystal's structure or ground state is in some doubt; see the notes after the results.", "structure": {"cell": {"a": 3.561, "c": 10.622}, "sites": [["Ti", "2g", 0, 0, 0.3296], ["Ni", "1c", 0.5, 0.5, 0], ["Ni", "2e", 0, 0.5, 0.5], ["Ni", "2h", 0.5, 0.5, 0.3318], ["Ni", "4i", 0, 0.5, 0.1641], ["Al", "1a", 0, 0, 0]], "relaxed_in": "r²SCAN", "starting_structure": "a calculated one from the Alexandria database"}, "values": {"log_moment_slope_with_log_volume": 2.02, "hydrostatic_bulk_modulus_GPa": 210}, "ground_state": {"method": "r²SCAN", "program": "dft", "energy_above_hull_meV_per_atom": 1, "magnetic_order": "ferromagnetic", "kind_of_order_is_decided_in_this_method": false}, "notes_on_the_results": {"notes": ["With 2% less and more volume (steps of 0.02 in ln V), and the shape and atoms relaxed, in the same magnetic order, the pressure changes by +4.39 and −4.01 GPa, which is a bulk modulus of 210 GPa. Each 1% of volume changes a by 0.33% and c by 0.33%.", "The integral of the spin density's size, which is 0.09 μB per atom, changes by −4.05% when squeezed and by +4.03% when stretched, so d ln m/d ln V is 2.02. The net moment changes by −0.011 and +0.010 μB per formula unit.", "The remaining notes are on the crystal's structure and ground state.", "The magnetic order is undecided, since the lowest states are too close to rank with confidence. DFT often gives a metal weak moments that the real one lacks, so this one's may not be real."]}, "run_times": {"this_property": ["r²SCAN relaxation in a fixed cell, 7 runs (12 atoms, 726 k-points, spin-polarised): from 19 s to 25 s (both of those: 2 steps) on 16 vCPUs (AMD EPYC), summing to 2.6 min."]}}